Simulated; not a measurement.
{"formula": "ScCuSi", "space_group": "Pnma", "property": "phonon-limited electrical resistivity", "method": {"name": "Harmonic phonons and their coupling to the electrons by linear response in r²SCAN, without spin–orbit coupling, and then the Boltzmann equation, whose result our own script scales to the converged plasma energy", "program": "dft", "known_error": "In our tests it gave 0.35 to 1.6 times the measured resistivities of 37 compounds, and typically 0.85 times."}, "notes": ["The mesh of phonons stands for a supercell 12 Å wide. The electrons' smearing of 0.4 eV, with which the phonons were calculated, can hide a weak charge-density wave. For the sums over the Fermi surface, the phonons and their coupling were interpolated onto a much denser mesh.", "The resistivity that is given without an axis is the inverse of the conductivity's mean over directions, the mean free path is a mean too, and the plasma energy a root mean square.", "In our tests on 20 superconductors, λ in r²SCAN was typically 1.5 times the value inferred from experiment."], "values": {"resistivity_300K_microohm_cm": 49, "resistivity_by_axis_300K_microohm_cm": {"a": 87, "b": 41, "c": 40}, "resistivity_rise_300K_percent_per_K": 0.39, "resistivity_77K_microohm_cm": 5.6, "resistivity_of_8nm_wire_along_best_of_three_axes_300K_microohm_cm": 72, "current_weighted_mean_free_path_300K_nm": 7.5, "drude_lifetime_300K_fs": 23, "electronic_thermal_conductivity_by_wiedemann_franz_300K_W_per_m_K": 15, "plasma_energy_eV": 2.1, "plasma_energy_by_axis_eV": {"a": 1.5, "b": 2.3, "c": 2.3}, "root_mean_square_fermi_speed_1e6_m_per_s": 0.29, "states_of_both_spins_at_fermi_level_per_eV_per_atom": 0.3, "electron_phonon_coupling_lambda": 0.19, "transport_electron_phonon_coupling": 0.2, "phonon_energy_below_which_half_of_the_transport_coupling_lies_meV": 24, "phonon_energy_below_which_half_of_the_resistivity_at_77K_lies_meV": 15}, "structure": {"cell": {"a": 6.554, "b": 3.972, "c": 7.164}, "sites": [["Sc", "4c", 0.0066, 0.25, 0.197], ["Cu", "4c", 0.1592, 0.25, 0.5681], ["Si", "4c", 0.2738, 0.25, 0.8938]], "relaxed_in": "r²SCAN", "starting_structure": "a calculated one from the Materials Project"}, "ground_state": {"method": "r²SCAN", "program": "dft", "energy_above_hull_meV_per_atom": 0, "magnetic_order": "none"}, "notes_on_the_results": {"notes": ["In μΩ cm, the resistivity is 1207 times the transport coupling, λ_tr, over the square of the plasma energy in eV, times 0.91 for how fully 300 K excites the phonons, and times 0.96 for the rest: the current favours the states that scatter least, and the bands change within kT of the Fermi level. The rise with temperature and the value at 77 K are by Ziman's formula, which at 77 K lay 10 to 80% above the full Boltzmann equation in our tests.", "The wire is a square one along c, the best of three directions at right angles, whose walls scatter every electron diffusely. Wires in other directions may differ: in our two tests on cubic metals, they gave up to 7% more in NiAl, and about twice as much in ReO₃.", "The mean free path isn't scaled to the converged plasma energy, and its convergence with the mesh for the Fermi surface wasn't checked. With an eighth of the points on the mesh for the Fermi surface, the resistivity comes out 3% higher, and changes by up to 5% along single directions, and the wire's differs by 3%. The full mesh's density of states is within 3% of the converged one. The phonons' own mesh wasn't refined. At q = (0, 0, 0.5), q = (0, 0.5, 0), q = (0, 0.5, 0.5), q = (0.5, 0, 0.5), q = (0.5, 0.5, 0) and q = (0.5, 0.5, 0.5) in the reciprocal axes of the cell that is given, where a distortion would double the primitive cell, the phonons are merely interpolated, so an instability there could be missed."]}, "run_times": {"this_property": ["r²SCAN single point, 2 runs (12 atoms): 7 s (54 k-points) and 28 s (450 k-points) on 4 vCPUs.", "r²SCAN relaxation (12 atoms, 224 k-points, 2 steps): 21 s on 4 vCPUs (Intel Xeon 6975P-C).", "r²SCAN DFPT electron–phonon coupling with its ground state, Boltzmann resistivity and Eliashberg equations (12 atoms, 324 k-points, 12-point q-mesh, 6,144-point fine k- and q-mesh): 1.8 h on 60 vCPUs (AMD EPYC).", "Together these used 106 vCPU-hours."]}}